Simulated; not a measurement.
{"material": "amorphous SiO₂/largely crystalline HfO₂ with an oxide layer of V", "family": "dipole layers between amorphous silica and largely crystalline hafnia", "design": {"dopant": "V", "codopant": null, "share": 50}, "added_cations_1e14_per_cm2": {"V": 7.26}, "method": "Learned potentials made this structure. NEP89 quenched the two films, and PET-MAD relaxed them, and then, with every mass set to 25 u, melted the middle of the stack at 5000 K, held it at 3200 K for 4.5 ps, cooled it to 1400 K in 9 ps and then to 100 K, and relaxed it. r²SCAN at 500 eV (PAW, Γ point, dipole correction) then relaxed it for up to 12 steps, towards 0.12 eV/Å. Atoms tagged 0 stayed where the potentials put them, and those tagged 2 moved as one body. The undoped stacks' and crystalline oxides' values were calculated beforehand in the DFT code, with the same PAW files. A threshold shift is the vacuum step of a blank, which is the same stack with a layer of HfO₂, less this stack's.", "check_against_measurements": "This method missed its check: for six elements, differences between mean shifts were 0.32 V off, where 0.25 was allowed and predicting no change gives 0.44. That supports a large change's direction, and not its size. The other quantities are unchecked. No measured shift was compared for V.", "limits": "There is no silicon channel, gate metal or fixed charge, and the layer was put at the interface by hand. The potentials have no explicit long-range electrostatics. PET-MAD's energies favour large dipoles more than r²SCAN's do, so it probably exaggerates differences between layers. The slab's free faces can set its gap. The melt's height is fixed by an assumed volume for each oxide, which the added thickness mostly repeats.", "note": "This is one small glass. Its step scatters from glass to glass by 0.6 to 1.2 V, depending on the layer, so only the mean of many is a prediction. A state's shares are as the DFT code divides it among the atoms, and another division would give other shares.", "zero_of_the_shifts": "The blank only adds HfO₂ to HfO₂, which should shift nothing, yet its vacuum step lies 0.26 ± 0.05 V from that of the stack with no layer, for an unknown cause. So the zero of these shifts is unsure by about that much, and those from the blank were mostly more negative than the measured ones.", "threshold_shift_of_all_cells_V": {"mean": -0.254, "standard_error": 0.067, "cells": 125, "mean_from_the_stack_with_no_layer": 0.003}, "r2SCAN": {"vacuum_step_hafnia_less_silica_eV": -0.613, "slab_gap_eV": 1.576, "highest_filled_state_shares": {"O": 0.95, "Si": 0.0, "Hf": 0.04, "V": 0.0}, "lowest_empty_state_shares": {"O": 0.25, "Si": 0.01, "Hf": 0.0, "V": 0.74}, "threshold_shift_V": -0.931, "largest_force_left_eV_per_angstrom": 0.117, "dopants": {"V": {"effective_coordination_number": 3.63, "oxygen_bond_angstrom": 1.714, "share_of_its_oxygens_on_Si": 0.21, "share_of_its_oxygens_on_Hf": 0.5}}, "Si_O_Si_bridges": 42, "oxygens_on_one_Si": 12, "O_O_bonds": 0}, "structure_from_the_learned_potentials": {"cell_angstrom": [10.5, 10.5, 30.0], "elements": "O Si Si Si O O O Si O O O O O O O Si O O Si Si O O Si O O Si O O Si O Si O Si O Si O O O Si O O O O O Si Si O O O Si O O O O Si O O Si O O O O O Si O Si O Si Si Si O O O O O Hf O Hf O O Hf Hf Hf Hf Hf O O O Hf O O O O Hf O Hf O O O O O O O O O O O O O Hf O Hf Hf O Hf Hf O O O O Hf Hf O O O Hf O O Hf O Hf Hf Hf O O O Hf O O O O Hf O O O O O O O O V V O O O O V O V O O O O V V V O O O O V O", "tags": "1110101001101010110001001000111010000111111011110110101010000101001110101111211111112121212222212212122212221221222111112111222111222211221221211111111111111111111111111111", "positions_angstrom": [[6.027, 6.242, 18.93], [5.815, 9.472, 10.176], [0.75, 10.144, 11.0], [6.634, 8.382, 7.462], [5.915, 1.995, 12.794], [3.826, 2.789, 8.777], [10.437, 0.769, 11.862], [9.465, 2.589, 8.229], [0.504, 2.255, 7.766], [7.687, 7.651, 13.461], [10.336, 8.876, 10.48], [0.215, 10.23, 7.723], [4.313, 8.91, 9.924], [9.564, 5.928, 6.042], [5.593, 0.543, 10.565], [0.152, 10.073, 6.088], [1.858, 5.258, 12.657], [7.008, 3.729, 11.105], [8.408, 1.641, 5.793], [4.251, 2.934, 7.237], [5.741, 6.997, 7.464], [4.231, 0.237, 12.986], [5.97, 5.375, 7.384], [7.142, 5.053, 6.321], [6.628, 6.274, 11.211], [5.689, 0.572, 6.055], [8.088, 7.968, 6.918], [10.138, 7.206, 8.352], [9.764, 2.215, 11.408], [1.957, 7.868, 9.41], [6.182, 4.924, 10.418], [8.391, 1.663, 7.427], [3.557, 3.466, 10.215], [6.766, 9.087, 8.904], [2.854, 0.858, 6.1], [1.548, 0.157, 5.428], [4.211, 0.313, 5.385], [1.326, 0.694, 9.898], [0.4, 7.503, 9.73], [0.199, 6.19, 15.13], [4.6, 4.653, 10.591], [6.616, 9.965, 14.399], [2.112, 4.176, 10.231], [4.683, 4.481, 6.938], [7.861, 8.933, 14.483], [2.958, 8.36, 10.589], [6.505, 8.832, 11.48], [9.337, 2.23, 9.825], [3.076, 2.492, 6.175], [7.152, 3.052, 12.557], [0.338, 6.145, 10.652], [6.43, 4.784, 8.82], [9.638, 1.454, 15.456], [9.149, 4.119, 7.833], [6.549, 7.47, 12.327], [2.651, 0.53, 7.711], [2.12, 9.419, 11.533], [9.586, 7.378, 6.819], [9.504, 0.503, 5.394], [8.792, 3.213, 5.394], [6.974, 1.133, 5.204], [3.708, 2.271, 11.306], [6.045, 9.573, 6.549], [4.798, 1.196, 11.835], [5.433, 1.809, 7.091], [8.686, 4.574, 6.339], [0.068, 3.604, 11.649], [6.867, 2.278, 17.15], [1.073, 4.829, 11.296], [1.196, 0.878, 8.344], [8.538, 2.262, 12.473], [10.424, 8.464, 5.922], [1.313, 2.155, 21.207], [10.295, 3.021, 19.247], [3.317, 1.791, 19.005], [6.576, 9.554, 20.824], [10.164, 1.224, 22.981], [2.96, 3.163, 20.532], [4.753, 9.76, 18.888], [5.032, 8.016, 21.114], [10.167, 8.542, 20.65], [9.82, 4.267, 20.727], [10.068, 1.178, 20.372], [2.027, 6.224, 19.632], [6.664, 5.004, 24.369], [8.853, 6.192, 17.448], [4.915, 8.956, 24.734], [3.717, 4.848, 19.584], [4.915, 7.588, 23.263], [9.261, 9.654, 13.953], [3.159, 3.753, 22.784], [6.663, 6.471, 22.975], [10.167, 3.753, 22.786], [10.163, 5.002, 24.372], [3.162, 1.224, 22.978], [5.125, 0.675, 14.744], [4.911, 3.706, 24.734], [1.416, 8.952, 24.735], [2.288, 9.937, 18.37], [10.163, 6.472, 22.979], [1.618, 7.676, 21.04], [1.416, 3.705, 24.746], [1.413, 0.895, 24.796], [8.413, 0.898, 24.795], [8.534, 10.275, 20.657], [8.41, 6.15, 24.793], [6.671, 3.751, 22.786], [4.915, 0.896, 24.788], [7.819, 4.848, 20.12], [4.914, 2.337, 23.262], [6.671, 9.0, 22.78], [8.473, 9.705, 17.639], [1.413, 7.587, 23.261], [1.412, 6.149, 24.793], [8.414, 7.589, 23.261], [8.098, 6.738, 19.306], [1.145, 6.688, 17.883], [3.507, 7.607, 19.168], [8.738, 2.506, 21.2], [9.466, 8.409, 18.794], [10.164, 10.249, 24.366], [10.072, 2.441, 17.31], [8.247, 3.088, 17.05], [1.632, 2.134, 16.62], [3.165, 6.473, 22.979], [6.666, 10.252, 24.365], [10.166, 9.001, 22.779], [4.024, 0.298, 16.342], [5.817, 4.274, 19.767], [8.21, 7.753, 21.136], [1.413, 2.34, 23.27], [8.416, 2.341, 23.268], [3.163, 10.248, 24.365], [8.419, 3.707, 24.745], [1.431, 4.634, 20.656], [10.05, 6.247, 20.063], [3.162, 5.001, 24.37], [6.667, 1.223, 22.976], [5.028, 7.76, 16.895], [4.915, 6.149, 24.796], [8.417, 8.955, 24.736], [3.449, 9.223, 20.663], [3.163, 9.0, 22.778], [2.553, 5.041, 15.797], [4.336, 4.794, 13.472], [5.18, 7.295, 13.207], [0.854, 10.112, 20.561], [7.081, 0.698, 17.437], [4.886, 0.045, 21.195], [6.922, 4.088, 13.793], [3.709, 6.389, 13.018], [10.391, 0.055, 14.955], [6.937, 8.593, 18.889], [6.09, 2.318, 15.655], [0.239, 4.368, 17.047], [9.71, 0.742, 18.35], [5.354, 3.922, 14.707], [3.805, 2.532, 14.723], [5.169, 7.796, 18.451], [10.429, 9.68, 16.334], [8.036, 8.598, 16.046], [2.712, 6.952, 14.193], [1.53, 0.675, 14.382], [3.577, 0.341, 18.065], [1.585, 5.289, 14.573], [2.096, 2.205, 15.02], [1.156, 3.479, 14.347], [3.324, 7.03, 11.425], [5.984, 3.058, 18.278], [5.446, 4.923, 15.892], [10.432, 5.975, 16.916], [4.915, 2.986, 21.044]]}, "structure_after_r2SCAN": {"cell_angstrom": [10.5, 10.5, 30.0], "elements": "O Si Si Si O O O Si O O O O O O O Si O O Si Si O O Si O O Si O O Si O Si O Si O Si O O O Si O O O O O Si Si O O O Si O O O O Si O O Si O O O O O Si O Si O Si Si Si O O O O O Hf O Hf O O Hf Hf Hf Hf Hf O O O Hf O O O O Hf O Hf O O O O O O O O O O O O O Hf O Hf Hf O Hf Hf O O O O Hf Hf O O O Hf O O Hf O Hf Hf Hf O O O Hf O O O O Hf O O O O O O O O V V O O O O V O V O O O O V V V O O O O V O", "tags": "1110101001101010110001001000111010000111111011110110101010000101001110101111211111112121212222212212122212221221222111112111222111222211221221211111111111111111111111111111", "positions_angstrom": [[6.071, 5.831, 18.902], [5.799, 9.401, 10.179], [0.767, 10.107, 10.985], [6.634, 8.382, 7.462], [5.902, 1.862, 12.789], [3.826, 2.789, 8.777], [10.442, 0.724, 11.844], [9.465, 2.589, 8.229], [0.504, 2.255, 7.766], [7.738, 7.453, 13.374], [10.353, 8.836, 10.475], [0.215, 10.23, 7.723], [4.306, 8.827, 9.91], [9.564, 5.928, 6.042], [5.589, 0.473, 10.544], [0.152, 10.073, 6.088], [1.868, 5.129, 12.629], [6.926, 3.61, 11.091], [8.408, 1.641, 5.793], [4.251, 2.934, 7.237], [5.741, 6.997, 7.464], [4.236, 0.081, 12.916], [5.97, 5.375, 7.384], [7.142, 5.053, 6.321], [6.662, 6.176, 11.164], [5.689, 0.572, 6.055], [8.088, 7.968, 6.918], [10.138, 7.206, 8.352], [9.749, 2.16, 11.396], [1.971, 7.783, 9.424], [6.157, 4.843, 10.409], [8.391, 1.663, 7.427], [3.54, 3.417, 10.226], [6.766, 9.087, 8.904], [2.854, 0.858, 6.1], [1.548, 0.157, 5.428], [4.211, 0.313, 5.385], [1.337, 0.672, 9.893], [0.407, 7.457, 9.734], [0.235, 5.929, 15.061], [4.566, 4.623, 10.594], [6.663, 9.734, 14.315], [2.077, 4.087, 10.213], [4.683, 4.481, 6.938], [7.917, 8.715, 14.41], [2.964, 8.279, 10.612], [6.456, 8.719, 11.479], [9.332, 2.193, 9.81], [3.076, 2.492, 6.175], [7.12, 2.937, 12.542], [0.331, 6.091, 10.647], [6.43, 4.784, 8.82], [9.688, 1.168, 15.374], [9.149, 4.119, 7.833], [6.55, 7.339, 12.296], [2.651, 0.53, 7.711], [2.13, 9.378, 11.51], [9.586, 7.378, 6.819], [9.504, 0.503, 5.394], [8.792, 3.213, 5.394], [6.974, 1.133, 5.204], [3.719, 2.21, 11.298], [6.045, 9.573, 6.549], [4.783, 1.102, 11.814], [5.433, 1.809, 7.091], [8.686, 4.574, 6.339], [0.008, 3.572, 11.636], [6.876, 1.928, 17.106], [1.049, 4.759, 11.274], [1.196, 0.878, 8.344], [8.512, 2.17, 12.441], [10.424, 8.464, 5.922], [1.362, 1.729, 21.118], [10.39, 2.641, 19.165], [3.362, 1.342, 18.951], [6.632, 9.132, 20.768], [10.219, 0.763, 22.898], [3.012, 2.752, 20.474], [4.783, 9.337, 18.809], [5.098, 7.584, 21.006], [10.225, 8.109, 20.559], [9.887, 3.85, 20.667], [10.139, 0.759, 20.269], [2.081, 5.794, 19.56], [6.719, 4.542, 24.287], [8.847, 5.862, 17.335], [4.97, 8.494, 24.651], [3.772, 4.429, 19.537], [4.97, 7.126, 23.181], [9.311, 9.422, 13.859], [3.214, 3.292, 22.701], [6.719, 6.01, 22.892], [10.222, 3.292, 22.704], [10.218, 4.541, 24.29], [3.217, 0.763, 22.896], [5.15, 0.41, 14.693], [4.966, 3.245, 24.651], [1.471, 8.491, 24.653], [2.322, 9.509, 18.264], [10.218, 6.011, 22.896], [1.674, 7.237, 20.955], [1.471, 3.244, 24.663], [1.468, 0.434, 24.713], [8.469, 0.437, 24.712], [8.588, 9.854, 20.534], [8.465, 5.689, 24.71], [6.726, 3.29, 22.704], [4.97, 0.435, 24.705], [7.886, 4.431, 20.054], [4.969, 1.876, 23.18], [6.726, 8.539, 22.698], [8.489, 9.349, 17.62], [1.468, 7.126, 23.178], [1.468, 5.687, 24.71], [8.469, 7.128, 23.179], [8.14, 6.317, 19.238], [1.177, 6.282, 17.817], [3.541, 7.184, 19.082], [8.813, 2.074, 21.105], [9.504, 8.01, 18.705], [10.219, 9.788, 24.284], [10.086, 2.106, 17.245], [8.259, 2.734, 17.025], [1.667, 1.858, 16.554], [3.22, 6.012, 22.896], [6.721, 9.791, 24.283], [10.221, 8.54, 22.697], [4.056, -0.06, 16.25], [5.876, 3.868, 19.755], [8.262, 7.325, 21.052], [1.468, 1.878, 23.187], [8.471, 1.88, 23.185], [3.218, 9.787, 24.282], [8.474, 3.246, 24.662], [1.487, 4.228, 20.623], [10.106, 5.828, 19.954], [3.218, 4.54, 24.288], [6.722, 0.762, 22.893], [5.098, 7.335, 16.856], [4.97, 5.688, 24.713], [8.472, 8.494, 24.654], [3.498, 8.79, 20.593], [3.218, 8.539, 22.696], [2.573, 4.728, 15.746], [4.31, 4.58, 13.47], [5.224, 7.087, 13.213], [0.903, 9.678, 20.474], [7.09, 0.343, 17.362], [4.93, -0.395, 21.126], [6.896, 3.93, 13.806], [3.729, 6.207, 13.041], [10.456, -0.227, 14.879], [6.973, 8.192, 18.817], [6.104, 2.034, 15.613], [0.191, 4.025, 16.888], [9.749, 0.373, 18.248], [5.324, 3.658, 14.694], [3.812, 2.269, 14.687], [5.218, 7.383, 18.415], [10.507, 9.38, 16.235], [8.092, 8.344, 15.959], [2.781, 6.724, 14.254], [1.594, 0.414, 14.29], [3.615, -0.083, 17.985], [1.598, 4.988, 14.526], [2.104, 1.942, 14.953], [1.154, 3.213, 14.242], [3.316, 6.983, 11.488], [5.998, 2.671, 18.25], [5.386, 4.595, 15.93], [10.436, 5.65, 16.836], [4.959, 2.543, 20.976]]}, "run_times": ["melt and quench of 2 cells with the learned potential PET-MAD, 64 runs (172 atoms): 2,081 to 5,936 s each on 4 vCPUs (AMD EPYC, Intel Xeon).", "r²SCAN relaxation, 128 runs (172 atoms): 104 to 733 s each on 16 vCPUs (AMD EPYC, Intel Xeon).", "HSE06 single point, 4 runs (172 atoms): 557 to 805 s each on 16 vCPUs (AMD EPYC)."]}